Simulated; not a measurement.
{"material": "amorphous Ti₅₀Zr₃₆Si₁₄ oxide", "nominal_atomic_percent": {"O": 66.67, "Si": 4.67, "Ti": 16.67, "Zr": 12.0}, "how_its_cells_were_made": "The learned potential PET-MAD-S 1.6 cooled 6 melts of about 100 atoms (starting temperature 3500 to 4000 K) at 77 to 87 K/ps, with its pressure corrected to DFT's, to 45% of their starting temperature, and then to 300 K in a few ps. VASP, in r²SCAN+rVV10 without spin, then relaxed each glass's atoms and volume at 0 K. Springs kept the hot anions from pairing. So fast a quench leaves more disorder than a real glass has, and the composition may really crystallise or unmix.", "cell": "Number 1 of 6. One cell's values scatter about the glass's.", "atoms_in_the_cell": {"O": 68, "Si": 5, "Ti": 17, "Zr": 12}, "structure": {"method": "A learned potential's quench, last relaxed in r²SCAN+rVV10 by our DFT code.", "cubic_cell_side_angstrom": 10.699, "positions_angstrom": {"O": [[5.05, 9.67, 1.67], [0.75, 5.41, 0.56], [0.04, 7.67, 1.28], [2.07, 2.66, 4.28], [7.44, 5.94, 7.96], [1.42, 7.86, 9.55], [7.1, 2.13, 7.86], [3.69, 5.62, 5.66], [6.75, 0.18, 6.13], [9.07, 6.68, 3.14], [10.34, 9.48, 2.99], [7.76, 2.75, 2.56], [4.42, 3.46, 4.29], [8.86, 0.71, 4.34], [3.21, 0.95, 2.64], [8.76, 5.21, 5.47], [4.11, 5.92, 3.36], [4.29, 5.93, 0.82], [5.66, 0.87, 3.6], [3.76, 8.26, 10.32], [2.26, 9.25, 1.57], [3.78, 0.43, 5.97], [3.91, 3.21, 10.07], [9.22, 3.13, 0.29], [3.14, 9.46, 8.25], [5.8, 4.07, 2.1], [0.64, 8.1, 5.01], [2.77, 5.69, 9.18], [7.75, 8.77, 1.74], [6.03, 8.51, 4.13], [5.9, 9.81, 8.87], [4.77, 6.87, 8.0], [6.76, 4.57, 10.1], [10.19, 6.64, 6.89], [1.0, 0.2, 5.02], [2.15, 7.16, 7.03], [6.23, 6.7, 2.23], [9.66, 5.44, 9.41], [5.01, 8.84, 6.4], [1.32, 6.23, 3.1], [7.78, 8.52, 7.41], [0.37, 10.0, 10.37], [2.72, 0.6, 10.39], [8.44, 5.49, 0.98], [9.36, 0.3, 6.86], [4.49, 1.31, 8.5], [0.72, 4.43, 7.8], [5.23, 4.39, 7.68], [1.4, 1.02, 7.94], [9.14, 0.8, 1.3], [6.97, 2.95, 5.08], [8.38, 8.26, 5.04], [9.75, 1.71, 9.28], [9.15, 7.86, 10.01], [8.49, 10.45, 9.89], [7.09, 2.03, 10.59], [9.28, 3.45, 7.51], [2.68, 3.66, 2.11], [10.05, 2.78, 5.23], [0.74, 1.71, 2.2], [2.88, 2.92, 7.32], [1.45, 4.71, 5.5], [3.3, 8.74, 3.95], [10.19, 4.09, 2.92], [6.7, 7.55, 10.07], [6.28, 6.46, 5.9], [0.2, 9.09, 7.23], [1.39, 3.16, 9.87]], "Si": [[8.67, 1.48, 10.55], [2.17, 2.19, 2.71], [0.69, 7.7, 6.58], [5.89, 5.83, 7.39], [5.1, 5.5, 2.16]], "Ti": [[3.2, 7.56, 8.68], [10.35, 4.34, 6.13], [6.03, 2.67, 3.65], [0.07, 6.9, 10.26], [7.44, 9.06, 9.1], [8.37, 6.67, 6.34], [2.74, 1.95, 9.18], [2.23, 9.58, 10.56], [7.65, 7.73, 3.18], [2.97, 4.5, 4.2], [4.52, 10.39, 7.55], [10.3, 3.63, 9.08], [7.62, 3.79, 0.99], [6.76, 9.2, 5.87], [7.96, 6.02, 9.94], [4.38, 10.37, 3.16], [10.43, 5.67, 2.28]], "Zr": [[2.7, 4.86, 7.28], [1.33, 8.25, 3.07], [2.62, 4.55, 0.19], [2.17, 1.46, 5.98], [9.57, 9.46, 1.05], [10.51, 10.66, 8.48], [5.35, 7.97, 0.76], [10.03, 9.94, 5.13], [9.66, 2.09, 3.07], [8.23, 1.9, 6.26], [4.44, 7.43, 5.0], [5.83, 2.86, 9.04]]}}, "density": {"method": "The volume that VASP's r²SCAN+rVV10 gave after the learned potential's quench.", "known_error": "It was 4% from the measured density (root mean square) in 45 oxide glasses and dense films.", "g_per_cm3": 4.25}, "thermal_conductivity": {"method": "Calculated by the harmonic theory of Allen and Feldman, in r²SCAN+rVV10 without spin, by our plane-wave PAW DFT code. That relaxed the cell's atoms again at its volume, to 0.003 eV/Å, and found its force constants by perturbation theory, at 500 eV and Γ. They were interpolated to 4×4×4 wavevectors, with the long-ranged forces of the Born charges. A mode's diffusivity sums its couplings to the others by the heat flux, and we gave that sum's delta function a Gaussian's standard deviation of 1.2 meV, which is four spacings of the lower half of the modes. The modes have Bose–Einstein statistics, and the structure is frozen at every temperature. Anharmonicity, the long free paths of sound waves, any electrons' heat and a film's interfaces are left out.", "known_error": "It usually reads low, and it failed its check on films. For about 55 bulk oxide glasses at room temperature, it gave a median 0.8 of the measured value, and 0.65 to 1.1 for eight in ten. About a quarter of those were measured as diffusivities, which we multiplied by our own heat capacities. For 19 oxide and nitride films the median was 0.8 too, but that range was 0.5 to 1.6, and it predicted the changes between one laboratory's films no better than assuming none. In–Zn and In–Ga–Zn oxides read 0.45 to 0.75, and no oxide of Hf or Zr could be checked. Other temperatures are nearly unchecked, and the cold values can be much lower still, as Si₃N₄'s was at 100 K.", "at_300_k_w_per_m_k": 1.02, "along_x_y_and_z_at_300_k_w_per_m_k": [1.02, 1.07, 0.973], "by_temperature_w_per_m_k": {"100 K": 0.477, "150 K": 0.682, "200 K": 0.831, "250 K": 0.939, "300 K": 1.02, "400 K": 1.12, "500 K": 1.18, "600 K": 1.22}}, "dielectric_response": {"method": "Perturbation theory in r²SCAN+rVV10 by our DFT code, on a shifted 2×2×2 mesh, with the ions' part from the harmonic modes at Γ. One soft mode can dominate that part in a cell.", "known_error": "These weren't themselves checked against measurements. In 356 oxide cells both constants were a median 2% above those of a method in VASP, whose static constant erred by about 25% against measured oxides. That one was 1.6 to 1.8 times too high for five of nine films with much La or Zr, and only 0.4 to 0.6 of the four highest measured constants, those of Nb₂O₅, SrTa₂O₆, LaLuO₃ and a bismuth borate.", "electronic_dielectric_constant": 4.67, "static_dielectric_constant": 22.0, "mean_born_charges_e": {"O": -2.47, "Si": 3.76, "Ti": 4.92, "Zr": 5.45}}, "run_times": ["r²SCAN+rVV10 relaxation, perturbation theory with a field and Allen–Feldman sums in our DFT code (102 atoms): 579 s on 16 vCPUs (AMD EPYC)."]}